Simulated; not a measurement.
{"formula": "Ca3CuIrO6", "space_group": "C2/c", "property": "effective masses", "method": {"name": "r²SCAN without spin–orbit coupling or phonons, as the bare bands' conductivity masses, averaged over each edge's carriers at 300 K", "program": "The DFT code and BoltzTraP2 26.3.1", "known_error": "We have no test on magnets or on bands as narrow as its electrons' and holes', whose masses depend strongly on the functional, and whose real carriers often hop as small polarons."}, "notes": ["A carrier's mass is the harmonic mean over directions.", "The distance to the next band is the least at one k-point, among the states within 0.1 eV of the edge.", "Spin–orbit coupling on its heavy atoms can change the masses markedly.", "The moments are held in their order, which a real crystal may have lost at 300 K. Another order, even of nearly the same energy, can halve or double a heavy mass.", "Coordinates of k are in the reciprocal axes of the conventional cell.", "The remaining notes are on the crystal's structure and ground state.", "r²SCAN binds monovalent Cu in oxides too weakly against divalent Cu and the metal, by about 0.1 eV for each Cu atom in our test against measurement. So it makes Cu₂O unstable against CuO and Cu, though the real one is stable.", "The ground state's two gaps alone don't show whether spin–orbit coupling has inverted the bands.", "With spin–orbit coupling a gap in r²SCAN is usually too narrow, unless the bands are inverted, so it needn't be nearer the real one than the gap without.", "The magnetic orders were compared without spin–orbit coupling, which is strong on Ir, and can change which is lowest.", "r²SCAN can choose the wrong magnetic order, or give one to a crystal that really has none."], "caution": "Some of these results are doubtful; see the notes after them.", "structure": {"cell": {"a": 8.982, "b": 9.308, "c": 6.458, "beta": 89.89}, "sites": [["Ca", "4e", 0, 0.0994, 0.25], ["Ca", "8f", 0.1887, 0.4228, 0.3775], ["Cu", "4e", 0, 0.6836, 0.25], ["Ir", "4c", 0.25, 0.25, 0], ["O", "8f", 0.0541, 0.3482, 0.0426], ["O", "8f", 0.1428, 0.0685, 0.934], ["O", "8f", 0.2154, 0.3183, 0.7054]], "relaxed_in": "r²SCAN", "starting_structure": "a measured one from the Crystallography Open Database"}, "values": {"electron_mass_mₑ": 21, "electron_masses_by_direction_mₑ": {"at 44° from c": 14, "along b": 21, "at 44° from the normal to the bc plane": 36}, "electron_density_of_states_mass_mₑ": 16, "effective_density_of_conduction_states_at_300_K_per_cm3": 1.6e+21, "conduction_bottom_at": "near k = (0.57, 0.23, 0.15)", "distance_to_the_next_conduction_band_of_its_spin_eV": 0.4, "hole_mass_mₑ": 3.5, "hole_masses_by_direction_mₑ": {"along b": 1.9, "at 43° from the normal to the bc plane": 5.5, "at 43° from c": 7.4}, "hole_density_of_states_mass_mₑ": 3.9, "effective_density_of_valence_states_at_300_K_per_cm3": 1.9e+20, "valence_top_at": "zone-boundary point k = (0, 1, 0)", "distance_to_the_next_valence_band_of_its_spin_eV": 0.12}, "ground_state": {"method": "r²SCAN", "program": "dft", "energy_above_hull_meV_per_atom": 38, "magnetic_order": "antiferromagnetic"}, "notes_on_the_results": {"notes": ["The conduction band comes within 0.02 eV of its bottom at the zone-boundary point k = (0, 1, 0) too.", "The gap of these bands, 0.32 eV, is well under HSE06's, 1.59, but HSE06 can overstate the gaps of such compounds, so either may be the nearer.", "The real crystal may be a metal, without these band edges.", "The remaining notes are on the crystal's structure and ground state.", "Without a U, the gap in r²SCAN of a compound with moments on an open d shell can be several times too narrow."]}, "run_times": {"this_property": ["r²SCAN single point with band energies, 5 runs (22 atoms, 144 k-points, spin-polarised): from 46 s (bands at 1 k-point) to 2.1 min (bands at 320 k-points) on 16 vCPUs (AMD EPYC), summing to 7.5 min.", "BoltzTraP2, band interpolation and Boltzmann transport (22 atoms, 10 bands, 355 irreducible k-points): 7 s on 4 vCPUs (AMD EPYC).", "Together these used 2.0 vCPU-hours."]}}